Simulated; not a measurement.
{"formula": "K5AuPoO2", "space_group": "P4/mmm", "property": "refractive index and optical absorption", "method": {"name": "r²SCAN+rVV10 by independent particles, moved to HSE06's gap, without excitons, local fields, phonons or spin–orbit coupling", "program": "dft", "known_error": "In our tests on 54 crystals with direct gaps over 1.2 eV, it missed the refractive index measured below the gap by 3% on average, while Abbe numbers were about a quarter too high, and absorption near the edge was often only half the measured."}, "notes": ["If p, d or f levels of Au and Po form a band edge, spin–orbit coupling mixes them, which can brighten a weak or forbidden transition, though not one that parity forbids, and can shrink the spread between polarisations.", "The onsets share the error of HSE06's gap. We have no test against measurement on compounds of Po or At, and in our tests on 56 of Tl, Pb or Bi, HSE06 without spin–orbit coupling missed the measured gap by 0.5 eV on average, and was usually too wide.", "The remaining notes are on the crystal's structure and ground state.", "Nearly all the compounds of Po from which the hull is built are copies of like elements' compounds, so a missing competing phase is likelier than usual.", "Without spin–orbit coupling, the gap in r²SCAN+rVV10 of a compound of Pb, Bi or Po can be far wider than the real one, as it is in PbTe and Bi₂Te₃.", "With spin–orbit coupling a gap in r²SCAN+rVV10 is usually too narrow, so it needn't be nearer the real one than the gap without."], "caution": "Some of these results are doubtful; see the notes after them.", "values": {"refractive_index_at_long_wavelengths": 1.86, "electronic_permittivity": 3.46, "refractive_index_at_589_nm": 1.94, "refractive_index_at_589_nm_by_polarisation": {"across c": 1.88, "along c": 2.06}, "birefringence_at_long_wavelengths": 0.129, "birefringence_at_589_nm": 0.171, "abbe_number": null, "onset_of_direct_absorption_at_1_per_μm_eV": 2.93, "onset_above_band_gap_eV": 0.65, "onset_of_direct_absorption_at_10_per_μm_eV": 3.76, "direct_absorption_at_589_nm_per_μm": 0, "efficiency_of_an_ideal_solar_cell_0.5_μm_thick_by_direct_absorption_percent": 4.3}, "structure": {"cell": {"a": 5.38, "c": 9.227}, "sites": [["K", "1a", 0, 0, 0], ["K", "4i", 0, 0.5, 0.265], ["Au", "1b", 0, 0, 0.5], ["Po", "1c", 0.5, 0.5, 0], ["O", "2g", 0, 0, 0.2833]], "relaxed_in": "r²SCAN+rVV10", "starting_structure": "a guess, made by putting other elements into another crystal's structure, with its cell estimated from like compounds, by learned potentials and a fit to DFT's volumes"}, "ground_state": {"method": "r²SCAN+rVV10", "program": "dft", "energy_above_hull_meV_per_atom": 0, "magnetic_order": "none"}, "notes_on_the_results": {"notes": ["Every transition is moved up by 1.08 eV, which makes the least direct gap 2.54 eV, as in HSE06. The band gap in HSE06 is 2.28 eV, and without phonons nothing is absorbed between the two.", "The transition across r²SCAN+rVV10's least direct gap, at X, is forbidden or nearly so: its Kane energy 2|p|²/m is under 0.01 eV. The first transition at that point whose mean Kane energy is 1 eV or more lies 2.55 eV higher.", "Direct absorption that is under 1 per μm, but can still matter in a thick piece, begins at the least direct gap of 2.54 eV.", "Some polarisation reaches 1 per μm at 2.90 eV, and at 3.02 eV all of them do, a spread of 0.13 eV. By axis, it is first reached at 3.02 eV across c and 2.90 eV along c.", "Up to 10 eV, the mean ε₂, smoothed by 0.1 eV, has peaks of 1.7 at 4.0 eV, 4.4 at 5.7 eV and 4.9 at 6.8 eV.", "The mean index rises by 0.0797 from 656 to 486 nm, for an Abbe number of 11.8, which doesn't count, since the crystal absorbs at or near those wavelengths.", "Sunlight (AM1.5G) offers 9.3 mA/cm² above the band gap of 2.28 eV, of which a film 500 nm thick on a mirror, with no reflection at its front, absorbs 2.4 by direct transitions. With only the radiative loss of a perfect absorber with that gap, a film's efficiency would be 4.3%.", "Spin–orbit coupling, which is left out, narrows the least direct gap by 0.44 eV, and may move the onsets by as much. The absorption at 589 nm could then be much stronger. A solar cell's efficiency could be far from this one."]}, "run_times": {"this_property": ["HSE06 single point with band energies (9 atoms, 75 k-points, bands at 5 k-points): 15 s on 16 vCPUs (AMD EPYC).", "r²SCAN+rVV10 single point with independent-particle optics, 2 runs (9 atoms, 64 k-points): 23 s (1 k-point for the optics, 15 empty bands) and 76 s (48 empty bands, k·p interpolation between the k-points) on 4 vCPUs (AMD EPYC).", "Together these used 11 vCPU-minutes."]}}